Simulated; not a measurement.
{"film": "amorphous Ga₂O₃", "defect": "one H in an oxygen vacancy", "method": "Plane-wave PAW DFT in VASP 6.6.1, with the potentials In_d, Ga_d_GW, Zn, O and H, at 450 eV, in a periodic amorphous cell of about 72 metal atoms, made self-consistent at the one k-point (¼, ¼, ¼). Each run begins with a rough one in PBEsol, which in a charged cell gives a BRMIX warning, as it starts from neutral atoms. Every run is a single point at a structure that r²SCAN relaxed in our DFT code, in a cell that a learned potential had quenched. A defect's structure is a minimum from a search about one site. It needn't be the lowest there, nor its charge the stable one. The cell has one defect for about 100 O, and a uniform background cancels any charge. Its O are matched to the perfect film's by the least movement, which also names any vacant site, and a distance from the defect is from the nearest of that site and its H. r²SCAN and LAK are meta-GGAs, and HSE06 is a screened hybrid. A quadrupole coupling, as NMR sees it, is C_Q = eQV_zz/h, where V_zz is the largest principal value in size of the electric field gradient at the nucleus, with the atoms at rest and no spin. η is that tensor's asymmetry, from 0 to 1, and near 1 the sign of C_Q means little. Q is 2.85783 for ²H, −25.58 for ¹⁷O, 772 for ¹¹⁵In, 107 for ⁷¹Ga and 122 for ⁶⁷Zn, in mb (Pyykkö, Mol. Phys. 116, 1328, 2018), the last good to 8%. The cores are frozen, so their polarisation is left out. The atoms described are any H, any hydroxyl's O, the nearest metal to any H on metal and, where electrons are trapped, the nearby metal or pair of metals whose spheres gain most s electrons in r²SCAN. Beside an H, those must also match the metals that hold the electrons in our DFT code. If that leaves no O or no metal, the most changed one is added, which is that within 4 Å whose 1s level the defect moves most, up or down. In, Ga and Zn count as bonded to O within 2.65, 2.35 and 2.5 Å, and to H within 2.45, 2.2 and 2.25, and H to O within 1.3.", "film's_making": "The film is modelled by 8 cubic, periodic and stoichiometric cells of 180 atoms, with no surface and no hydrogen of their own. A learned potential cooled each from a melt, at 10 K/ps from 1,900 to 700 K, at no pressure. r²SCAN relaxed the cells to zero pressure, though a cube keeps a shear stress of about 1 GPa, and aged them: it put a vacancy (neutral, and +2) or a proton at each O, or a hydride beside each metal atom, relaxed, undid that and relaxed again, and kept any form that was over 0.04 eV lower with no O–O or metal–metal bond. A wider search can still find lower ones. A sputtered or ALD film isn't made so, and its structure may differ.", "known_errors": "Against PySCF's r²SCAN with all electrons in 11 small molecules, the gradients at In, Ga and Zn were on average 10 to 12% too small with the usual potentials, and 2 to 4% with semicore ones, which free the next s and p shells. With either they were about 4% too small at O, and 3% too large at H. In four cells of amorphous InGaZnO₄, semicore potentials raised In's by 10%, Ga's by 9% and Zn's by 4%. No value here is corrected for that. In five defects' cells with the usual potentials, a cutoff of 600 eV or four k-points moved an element's in r²SCAN by under 1% on average. No larger cell was tried, and no second code has repeated a film.", "lab_check": "Against seven measured couplings of Zn, Ga and O in crystalline oxides and hydroxides, r²SCAN's median miss was 20%, which misses our bar of 15%, LAK's 20% and HSE06's 18%. r²SCAN's were 20 to 26% too small at three Ga, 43% at the one Zn, and up to 17% too large at three O. With semicore potentials, which we tried afterwards, its median miss was 18%. We found none at In or H, or in a film.", "series": "Quadrupole couplings: single H atoms in oxygen vacancies in amorphous Ga₂O₃", "cell": {"name": "cell 7, site 166", "atoms_with_no_defect": "Ga72 O108", "side_Å": 12.8, "film's_density_g/cm³": 5.26}, "charge": "−1", "hydrogen_is": "H on metal", "metals_about_the_vacant_site_in_the_perfect_film": "Ga3", "atoms_within_4_Å_of_the_defect_or_described_below,_by_their_numbers_in_this_cell,_xyz_in_Å": "the vacant site: 0.35 1.17 1.05; H 179: 0.00 0.00 0.00; Ga 7: 0.73 1.33 2.53; Ga 42: 1.33 0.58 -0.64; Ga 64: -1.19 1.79 1.08; Ga 53: 0.44 -1.86 0.63; O 102: 2.10 -1.03 0.17; O 97: -1.27 -1.55 1.27; O 151: -1.99 1.17 -0.54; O 136: 0.20 2.31 -1.07; O 143: -0.09 -2.35 -1.15; O 103: 2.58 0.91 2.44; O 88: 1.22 -0.06 -2.41; O 154: 0.07 -0.13 3.56; Ga 16: -0.29 -1.13 -2.67; O 165: -2.32 0.79 2.25; O 122: 2.74 1.91 -0.59; O 153: 1.06 2.78 3.71; O 167: -1.80 3.63 1.00; Ga 31: -1.26 2.10 -2.23; Ga 2: 1.64 3.43 -1.02; Ga 10: -3.39 0.01 -0.68; Ga 20: -1.63 -0.89 3.01; O 155: -1.24 0.50 -3.42; O 170: 1.46 4.70 0.31; O 169: 0.89 -3.17 1.90; O 138: -3.34 -1.87 -0.68", "about_this_form": ["Its H is bonded as at charge +1, and metals nearby trap the two further electrons. Except in Ga-rich films with no In, such forms nearly always lie over their site's form at +1 in HSE06, even with the Fermi level at the conduction edge."], "nuclei": [{"nucleus": "²H of atom 179", "is": "an H on metal", "neighbours_(and_how_many_O_each_metal_has)": "Ga at 1.59 Å (4 O), Ga at 2.01 Å (4 O); nearest O at 2.35 and 2.37 Å", "C_Q_MHz": {"r²SCAN": 0.057, "LAK": 0.06, "HSE06": 0.058}, "η": {"r²SCAN": 0.49, "LAK": 0.48, "HSE06": 0.48}}, {"nucleus": "¹⁷O of atom 102", "is": "the most changed O within 4 Å", "neighbours_(and_how_many_O_each_metal_has)": "Ga at 1.85 Å (5 O), Ga at 1.92 Å (4 O), Ga at 1.96 Å (4 O)", "from_the_defect_Å": 2.35, "in_the_perfect_film": "Ga at 1.88 Å (4 O), Ga at 1.92 Å (5 O), Ga at 1.92 Å (5 O)", "moved_from_there_Å": 0.25, "in_the_perfect_film_in_r²SCAN": {"C_Q_MHz": 6.39, "η": 0.32}, "C_Q_MHz": {"r²SCAN": 5.65, "LAK": 5.33, "HSE06": 5.75}, "η": {"r²SCAN": 0.42, "LAK": 0.44, "HSE06": 0.43}}, {"nucleus": "⁷¹Ga of atom 42", "is": "the nearest metal to an H on metal", "neighbours": "O at 1.88, 1.94, 1.96 and 2.11 Å; H at 1.59 Å; nearest metal Ga at 2.88 Å", "from_the_defect_Å": 1.59, "in_the_perfect_film": "O at 1.89, 1.91, 1.91, 1.92 and 2.06 Å; nearest metal Ga at 2.77 Å", "moved_from_there_Å": 0.23, "in_the_perfect_film_in_r²SCAN": {"C_Q_MHz": 16.3, "η": 0.26}, "C_Q_MHz": {"r²SCAN": -21.3, "LAK": -21.6, "HSE06": -22.0}, "η": {"r²SCAN": 0.29, "LAK": 0.28, "HSE06": 0.27}}, {"nucleus": "⁷¹Ga of atom 7", "is": "a metal with a share of the trapped electrons", "neighbours": "O at 1.89, 1.90 and 1.90 Å; nearest metal Ga at 2.45 Å", "from_the_defect_Å": 1.54, "in_the_perfect_film": "O at 1.81, 1.82, 1.82 and 1.85 Å; nearest metal Ga at 2.98 Å", "moved_from_there_Å": 0.45, "s_electrons_gained_in_r²SCAN": 0.11, "in_the_perfect_film_in_r²SCAN": {"C_Q_MHz": -9.1, "η": 0.49}, "C_Q_MHz": {"r²SCAN": -24.5, "LAK": -26.0, "HSE06": -25.7}, "η": {"r²SCAN": 0.34, "LAK": 0.31, "HSE06": 0.34}}, {"nucleus": "⁷¹Ga of atom 64", "is": "a metal with a share of the trapped electrons", "neighbours": "O at 1.91, 1.91 and 1.94 Å; nearest metal Ga at 2.45 Å", "from_the_defect_Å": 1.66, "in_the_perfect_film": "O at 1.83, 1.84, 1.85 and 1.88 Å; nearest metal Ga at 3.11 Å", "moved_from_there_Å": 0.27, "s_electrons_gained_in_r²SCAN": 0.08, "in_the_perfect_film_in_r²SCAN": {"C_Q_MHz": 6.9, "η": 0.44}, "C_Q_MHz": {"r²SCAN": -23.7, "LAK": -25.1, "HSE06": -24.5}, "η": {"r²SCAN": 0.5, "LAK": 0.47, "HSE06": 0.49}}], "other_atoms_within_4_Å": {"columns": "the atom (and its neighbours), its distance from the defect in Å, C_Q in MHz in the perfect film in r²SCAN, the same here in r²SCAN, LAK and HSE06, and η here in r²SCAN", "rows": ["Ga 53 (4 O and 1 H, was 4 O) 2.01 27.7 26.5 26.6 27.3 0.57", "O 97 (Ga3) 2.37 5.34 5.78 5.52 5.92 0.18", "O 151 (Ga3) 2.38 5.11 5.48 5.23 5.65 0.46", "O 136 (Ga3) 2.41 5.11 4.10 3.91 4.21 0.90", "O 143 (Ga3) 2.62 6.61 6.46 6.11 6.63 0.23", "O 103 (Ga3) 2.64 4.63 4.67 4.42 4.79 0.54", "O 88 (Ga3) 2.70 7.03 6.11 5.80 6.27 0.31", "O 154 (Ga3) 2.84 5.27 5.00 4.58 5.24 0.63", "Ga 16 (5 O) 2.92 -19.9 -16.3 -16.5 -16.8 0.29", "O 165 (Ga3) 2.96 -4.12 3.88 3.60 4.08 0.64", "O 122 (Ga3) 2.99 5.57 5.26 5.08 5.36 0.05", "O 153 (Ga3) 3.19 5.70 5.80 5.45 6.00 0.32", "O 167 (Ga3) 3.27 6.81 6.47 6.12 6.63 0.10", "Ga 31 (5 O) 3.32 11.7 -11.0 -11.2 -11.4 0.80", "Ga 2 (4 O) 3.32 13.6 15.0 14.9 15.4 0.26", "Ga 10 (4 O) 3.46 -14.7 -17.9 -18.0 -18.7 0.95", "Ga 20 (6 O) 3.46 -17.2 -12.9 -13.1 -13.3 0.85", "O 155 (Ga4) 3.67 1.57 1.44 1.41 1.48 0.53", "O 170 (Ga3) 3.78 6.83 6.77 6.40 6.94 0.29", "O 169 (Ga3) 3.80 5.45 5.44 5.12 5.58 0.35", "O 138 (Ga3) 3.89 6.30 6.28 5.95 6.45 0.46"]}, "run_times": ["r²SCAN ground state, with core levels and field gradients, in VASP, 2 runs (180 atoms): 772 to 1,113 s each on 16 vCPUs (AMD EPYC).", "LAK ground state, with core levels and field gradients, in VASP (180 atoms): 906 s on 16 vCPUs (AMD EPYC).", "HSE06 ground state, with core levels and field gradients, in VASP (180 atoms): 3,837 s on 16 vCPUs (AMD EPYC)."]}